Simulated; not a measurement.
{"formula": "Sr2Ti2Sb2OF2", "space_group": "I4/mmm", "property": "band gap", "method": {"name": "HSE06, without phonons or spin–orbit coupling", "program": "dft", "known_error": "In our tests HSE06 left no gap in two magnets that are measured to have one of about 1 eV or more."}, "notes": ["The calculation keeps the crystal's symmetry, so it could miss a gap that needs orbitals or charges to order, or atoms to pair.", "The remaining notes are on the crystal's structure and ground state.", "Without a U, r²SCAN can turn an insulating oxide or halide with moments into a metal.", "r²SCAN can give a metal moments that are too large, or that the real one lacks, and can choose the wrong order."], "caution": "The crystal's structure or ground state is in some doubt; see the notes after the results.", "values": {"band_gap_eV": 0.0, "sizes_of_the_largest_moments_within_atomic_spheres_μB": {"Ti": 0.65}}, "structure": {"cell": {"a": 4.118, "c": 20.982}, "sites": [["Sr", "4e", 0, 0, 0.1838], ["Ti", "4c", 0, 0.5, 0], ["Sb", "4e", 0, 0, 0.4042], ["O", "2a", 0, 0, 0], ["F", "4d", 0, 0.5, 0.25]], "relaxed_in": "r²SCAN", "starting_structure": "a calculated one from the Materials Project"}, "ground_state": {"method": "r²SCAN", "program": "dft", "energy_above_hull_meV_per_atom": 0, "band_gap_eV": 0.0, "band_gap_with_spin_orbit_eV": 0.0, "magnetic_order": "antiferromagnetic"}, "notes_on_the_results": {"notes": ["The bands touch, cross or nearly do, so any gap is under 0.05 eV.", "The band edges aren't followed once the gap has closed, so how far the bands overlap or have crossed is unknown.", "The remaining notes are on the crystal's structure and ground state.", "In its magnetic order, a distortion strains the crystal by up to 0.6% and shifts atoms by up to 0.05 Å, which is averaged out in the structure that is given."]}, "run_times": {"this_property": ["HSE06 single point with band energies, 2 runs (18 atoms, 64 k-points, bands at 5 k-points, spin-polarised): 11 to 17 min each on 32 vCPUs (AMD EPYC).", "PBEsol+U single point, 2 runs (18 atoms, 10 k-points, spin-polarised): 23 to 38 s each on 4 vCPUs (Intel Xeon).", "PBEsol+U search for the lowest filling of the orbitals (18 atoms, 10 k-points, spin-polarised, light settings): 4.9 min on 4 vCPUs (Intel Xeon).", "Together these used 16 vCPU-hours."]}}